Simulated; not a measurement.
{"formula": "Sr2YZrAs4", "space_group": "P2/m", "property": "optical response and colour of a metal", "method": {"name": "r²SCAN+rVV10", "program": "dft", "known_error": "In our tests on 21 metals, its reflectance near 633 nm missed the measured one by 4 percentage points in the median, but by 19 to 28 in copper, TiN and AuAl₂, and in an earlier test by 38 in VN."}, "notes": ["The spectrum is that of independent particles, without local fields or spin–orbit coupling. The free electrons' damping isn't calculated, but taken as 0.1 eV. The transitions between bands are smeared by 0.1 eV, and their lifetimes, which would smooth peaks and dips, are left out.", "A reflectance is a flat surface's at normal incidence, and the colour is that of its mirror reflection in daylight. They and ε are means over polarisations. The film is free-standing and has that mean ε, and the sunlight is AM1.5G. The sphere is far smaller than the wavelength, and a value for a range is a mean over photon energy. The dip is the lowest clear local minimum from 390 to 750 nm, and its place is only rough.", "The lowest plasmon is taken as the first energy at which ε₁ rises through zero with an ε₂ under 2, or under 5 if that zero is sharp. The strongest peak of energy loss can lie far higher. Over 8 eV ε₁ often grazes zero, so the plasmon can be many eV wide, and another zero could have counted. Its energy hasn't been tested against measurement."], "structure": {"cell": {"a": 7.154, "b": 4.114, "c": 7.472, "beta": 108.4}, "sites": [["Sr", "1a", 0, 0, 0], ["Sr", "1e", 0.5, 0.5, 0], ["Y", "1f", 0, 0.5, 0.5], ["Zr", "1g", 0.5, 0, 0.5], ["As", "2m", 0.2519, 0, 0.7196], ["As", "2n", 0.2722, 0.5, 0.285]], "relaxed_in": "r²SCAN+rVV10", "starting_structure": "a calculated one from the Alexandria database"}, "values": {"unscreened_plasma_energy_of_free_electrons_eV": 2.77, "least_unscreened_plasma_energy_over_polarisations_eV": 2.19, "polarisation_of_plasmon_and_onset": "in the direction in which the crystal conducts best", "lowest_plasmon_eV": 15.32, "interband_onset_eV": null, "reflectance_percent": {"450 nm": 27, "550 nm": 37, "633 nm": 35, "650 nm": 35}, "permittivity_at_633_nm": {"ε1": 4.3, "ε2": 9.3}, "dip_in_reflectance": {"wavelength_nm": 400, "reflectance_percent": 22}, "interband_ε2": {"0.5 eV": 16, "0.75 eV": 15, "1 eV": 11, "1.25 eV": 13, "1.5 eV": 11, "2 eV": 9.4, "3 eV": 4.6, "5 eV": 8.9}, "colour_CIELAB": {"L*": 66, "a*": -5, "b*": 11, "C*": 12}, "sunlight_absorbed_by_an_opaque_piece_percent": 62, "daylight_through_a_10_nm_film_percent": 44, "width_of_hyperbolic_range_eV": 0.0, "absorption_of_a_small_sphere_in_water_um2_per_um3": {"400 to 700 nm": 20, "700 to 1350 nm": 8.9}, "mean_interband_ε2_from_800_to_2500_nm": 13}, "ground_state": {"method": "r²SCAN+rVV10", "program": "dft", "energy_above_hull_meV_per_atom": 62, "magnetic_order": "none"}, "notes_on_the_results": {"notes": ["The free electrons' plasma energy is 2.77 eV (3.0 along a, 3.0 along b and 2.2 perpendicular to the ab plane). The plasmon is given for light polarised in the direction in which the crystal conducts best. That polarisation's ε₁ first rises through zero at 0.95 eV, but with an ε₂ of 11 that is too damped to count as a plasmon. The lowest zero that is sharp, or has little loss, is the plasmon at 15.32 eV.", "Up to 8 eV, the mean ε₂ of the transitions between bands has local peaks of 20 at 0.6 eV, 13 at 1.2 eV and 9.2 at 5.1 eV. For light polarised in the direction in which the crystal conducts best, the ε₂ of the transitions between bands is already over 1 at 0.3 eV, the lowest energy that is looked at, so no onset is given. A clear window, in which it stays under 1 just above the plasmon, is looked for only where the plasmon lies under 5 eV.", "At 633 nm, depending on the polarisation, the reflectance runs from 31 to 38%, a contrast of 7 points.", "Between 0.5 and 5 eV, a small sphere of it in water absorbs with its most prominent peak at 2.64 eV, where its cross-section for each volume is 26 μm² per μm³ and ε is 0.61 + 6.3i for the polarisation that absorbs most. By 5 eV that cross-section has risen further, to 40. The sphere's plasmon needs ε₁ near −3.5 and a small ε₂.", "From 5.34 eV to 6.45 eV, ε₁ is negative for one polarisation and positive for another, and that is the widest of several such stretches. But to count as hyperbolic it has to be larger in size than ε₂ in both, and no such range is 0.05 eV wide. Within that stretch it comes nearest at 6.04 eV, where ε is −1.1 + 6.6i at 16° from a and 1.3 + 7.7i at 34° from c."]}, "run_times": {"this_property": ["r²SCAN+rVV10 single point with independent-particle optics (8 atoms, 288 k-points, 144-point k-mesh for the optics, 130 bands, k·p interpolation between the k-points): 38 s on 16 vCPUs (AMD EPYC)."]}}